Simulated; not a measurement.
{"formula": "CoFeF4", "space_group": "Pnc2", "property": "relaxed structure and formation energy", "method": {"name": "r²SCAN+U (U = 2.3 eV on Co and 2.5 eV on Fe)", "program": "dft", "known_error": "On oxides and halides with a U in our tests, it missed measured formation enthalpies by 0.03 eV per atom and volumes by 1% on average. Its competing phases and elements may have used any of our builds. Put on one zero, their energies agreed within 0.13 meV per atom in nine of ten, but about one magnetic run in fifty ended in another state."}, "notes": ["A learned potential took the relaxation's first steps, and DFT finished it. No distortion of lower symmetry was looked for, except any that an order of spins or orbitals brings, so the crystal may be unstable against one.", "The hull is built from a list of measured and predicted phases of these elements, in the same method. Most of those were relaxed by a learned potential and then loosely by DFT, which in a few left the potential's cell as it was.", "The energies of the metals with a U, and of O₂, F₂ and Cl₂, each have a shift that is fitted to measured formation enthalpies.", "In our tests on fluorides of Cr and Co, the method favoured the metal's higher valence by about 0.2 eV per metal atom, which bears on the energy above the hull.", "A label such as F1 counts that element's sites, in the structure's order.", "The formation energy is relative to Co's fitted energy, Fe's fitted energy and F₂'s fitted energy.", "In our tests on five chlorides and bromides, the gap in r²SCAN with a U was up to 1.5 eV too narrow. We have tested no fluoride, whose gap may be several eV too narrow.", "r²SCAN+U can choose the wrong magnetic order, or give one to a crystal that really has none."], "caution": "Some of these results are doubtful; see the notes after them.", "structure": {"cell": {"a": 5.374, "b": 4.664, "c": 5.694}, "sites": [["Co", "2a", 0, 0, 0], ["Fe", "2b", 0.5, 0, 0.3009], ["F", "4c", 0.1635, 0.2331, 0.2651], ["F", "4c", 0.329, 0.7258, 0.5271]], "relaxed_in": "r²SCAN+U (U = 2.3 eV on Co and 2.5 eV on Fe)", "before_relaxation": {"source": "a calculated one from the Alexandria database", "space_group": "Pnc2", "cell": {"a": 5.413, "b": 4.735, "c": 5.769}, "sites": [["Co", "2a", 0, 0, 0], ["Fe", "2b", 0.5, 0, 0.3009], ["F", "4c", 0.1623, 0.2322, 0.2659], ["F", "4c", 0.3291, 0.7253, 0.5277]]}}, "values": {"formation_energy_eV_per_atom": -2.43, "energy_above_hull_meV_per_atom": 21, "band_gap_eV": 2.67, "gap_is_direct": true, "least_direct_gap_eV": 2.67, "density_g_per_cm3": 4.44, "volume_Å3_per_atom": 11.89, "magnetic_order": "antiferromagnetic", "kind_of_order_is_decided_in_this_method": true, "net_moment_μB_per_formula_unit": 0.0, "dimensions_of_bonding": 3, "is_polar": true, "nearest_neighbours_Å": {"Co–F": 2.03, "Fe–F": 2.03}, "neighbours": {"Co": "6 F (2 at 2.03 and 4 at 2.06 Å) [CoF₆ octahedron, angles 81 to 97°]", "Fe": "6 F (2 at 2.03, 2 at 2.09 and 2 at 2.12 Å) [FeF₆ octahedron, angles 79 to 101°]", "F1": "2 Co at 2.03 and 2.06 Å and 1 Fe at 2.12 Å", "F2": "2 Fe at 2.03 and 2.09 Å and 1 Co at 2.06 Å"}, "shortest_distances_of_other_pairs_Å": {"Co–Fe": 3.19, "Co–Co": 3.68, "Fe–Fe": 3.68}, "lowest_mixture_of_other_formulas": [{"formula": "CoF2", "space_group": "P4_2/mnm", "share_of_atoms": 0.5, "formation_energy_eV_per_atom": -2.363, "structure_is_from": "the Materials Project"}, {"formula": "FeF2", "space_group": "P4_2/mnm", "share_of_atoms": 0.5, "formation_energy_eV_per_atom": -2.537, "structure_is_from": "the Materials Project"}], "energy_above_that_mixture_meV_per_atom": 21}, "notes_on_the_results": {"notes": ["Through its 6 F, Co shares edges with 2 Fe, and corners with 4 Co (Co–F–Co 129°) and 4 Fe. Through its 6 F, Fe shares edges with 2 Co, and corners with 4 Co and 4 Fe (Fe–F–Fe 126°).", "Another structure of this formula, one built by analogy with a form of NaMnF₄, in space group P2_1/c, lies 20 meV per atom below the crystal. That structure has a formation energy of −2.449 eV per atom and 12.0 Å³ per atom, and is listed with 12 atoms in its primitive cell. On its own mesh of k-points, that structure's gap is 2.8 eV in r²SCAN+U (a full calculation may find another magnetic order, and a gap that differs by about 1 eV).", "Occupations of the d shells' natural orbitals, out of 1 for each spin, with U = 2.3 eV on Co and 2.5 eV on Fe: Co, majority 1.00 × 5 and minority 1.00 × 2, 0.09, 0.08, 0.03; Fe, majority 1.00 × 4, 0.99 and minority 1.00, 0.08, 0.07, 0.03, 0.02.", "The electrons with a U may settle in several states, and this is the lowest that a search found in this cell.", "The band gap is direct, at Γ."]}, "run_times": {"relaxation_and_ground_state": ["The learned potential PET-OMat, first guess at the structure, which DFT may not use (12 atoms): 6 s on 4 vCPUs (Intel Xeon).", "r²SCAN+U single point, 28 runs: from 8 s (12 atoms, 48 k-points, light settings) to 2.7 min (12 atoms, 256 k-points, spin-polarised) on 4 vCPUs, summing to 15 min.", "r²SCAN+U single point, 2 runs (spin-polarised): 15 s (24 atoms, 24 k-points, light settings) and 26 s (12 atoms, 256 k-points) on 16 vCPUs (AMD EPYC).", "r²SCAN+U search for the lowest filling of the orbitals, 2 runs (12 atoms, spin-polarised, light settings): 14 s (16 k-points) and 1.9 min (3×3×3 k-mesh) on 4 vCPUs (AMD EPYC).", "r²SCAN+U relaxation (12 atoms, 72 k-points, spin-polarised, 6 steps): 48 s on 16 vCPUs (Intel Xeon).", "r²SCAN+U single point with band energies, 2 runs (12 atoms, 256 k-points, spin-polarised): 17 s (bands at 5 k-points) and 24 s (bands at 120 k-points) on 16 vCPUs (AMD EPYC).", "Together these used 1.7 vCPU-hours."]}}